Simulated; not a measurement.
{"formula": "KAgZnCl4", "space_group": "P2_1/m", "property": "spin–orbit splittings at the band edges", "method": {"name": "r²SCAN with spin–orbit coupling", "program": "dft", "known_error": "In our tests on 11 semiconductors with no atom heavier than tellurium, r²SCAN's split-off energies were typically 5% under the measured ones (in Carrier and Wei, arXiv:cond-mat/0403409), while its gaps are usually too narrow, and its spin splittings have had only one test against measurement (Sakano et al., arXiv:1205.3005)."}, "notes": ["The bands, and so the gap, were made self-consistent with spin–orbit coupling, with no atom moved.", "The crystal has an inversion, which with time reversal keeps every level twofold, so no band's spins are split.", "Coordinates of k are in the reciprocal axes of the conventional cell.", "The remaining notes are on the crystal's structure and ground state.", "r²SCAN+rVV10 puts Cu's and Ag's filled d levels too high, so such a compound's gap is typically 1 to 2 eV too narrow, and can close."], "values": {"r²SCAN_gap_without_the_coupling_eV": 3.75, "r²SCAN_gap_with_the_coupling_eV": 3.71, "valence_top_at": "zone-boundary point k = (0, 0, 0.5)", "conduction_bottom_at": "Γ", "valence_spin_splitting_meV": 0, "valence_spin_splitting_coefficient_α_eV_Å": 0, "conduction_spin_splitting_meV": 0, "conduction_spin_splitting_coefficient_α_eV_Å": 0}, "structure": {"cell": {"a": 6.381, "b": 6.854, "c": 8.248, "beta": 106.2}, "sites": [["K", "2e", 0.2402, 0.25, 0.0574], ["Ag", "2e", 0.2131, 0.25, 0.5516], ["Zn", "2e", 0.7746, 0.25, 0.6745], ["Cl", "2e", 0.5375, 0.25, 0.418], ["Cl", "2e", 0.6034, 0.25, 0.8784], ["Cl", "4f", 0.0182, -0.002, 0.7234]], "relaxed_in": "r²SCAN+rVV10", "starting_structure": "a calculated one from the Alexandria database"}, "ground_state": {"method": "r²SCAN+rVV10", "program": "dft", "energy_above_hull_meV_per_atom": 21, "magnetic_order": "none"}, "notes_on_the_results": {"notes": ["Without the coupling, neither edge is a threefold level that lies clear of the other bands, so no split-off energy is given."]}, "run_times": {"this_property": ["r²SCAN single point (14 atoms, 30 k-points): 12 s on 4 vCPUs (Intel Xeon).", "r²SCAN single point (14 atoms, 120 k-points): 12 s on 16 vCPUs (Intel Xeon).", "r²SCAN single point with band energies (14 atoms, 30 k-points, bands at 85 k-points): 6 s on 16 vCPUs (AMD EPYC).", "r²SCAN single point with band energies (14 atoms, 30 k-points, bands at 36 k-points): 18 s on 4 vCPUs (Intel Xeon).", "r²SCAN+SOC single point with band energies (14 atoms, 30 k-points, with a search for the band edges over many further k-points): 22 s on 16 vCPUs (Intel Xeon).", "Together these used 13 vCPU-minutes."]}}